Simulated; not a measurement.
{"formula": "Tl3MnPu2Se6", "space_group": "C2/m", "property": "electric field gradients and quadrupole couplings", "method": {"name": "r²SCAN+rVV10", "program": "dft", "known_error": "In our tests on 74 crystals, none a known magnet or with a U, 83 quadrupole couplings lay typically 10% from the measured ones, but small ones can be far off, and in four salts with nearly degenerate d orbitals Fe's Mössbauer splittings were mostly 1.6 to 3 times too large."}, "notes": ["The gradients are for atoms at rest. Vzz is the tensor's principal value of largest size. A coupling is the size of eQVzz/h, for the isotope's tabulated quadrupole moment Q (Stone, IAEA, INDC(NDS)-0833, 2021). A site's number counts its element's sites in the structure's order.", "Spin–orbit coupling is left out, which can move the gradients at and beside Tl and Pu. In our tests it moved some heavy elements' by next to nothing, and Bi's in Bi₂Se₃ by over half.", "At Tl1, Tl2, Se1 and Se2, a coarser mesh of k-points may change the gradient by up to a quarter, or by 0.04 × 10²¹ V/m² where it is small.", "We haven't compared a gradient at Tl1 and Tl2 with measurement, so the known error doesn't cover it.", "The gradients are those of the magnetic state, whose order, uneven filling of the orbitals or slight distortion can give a site a gradient or an asymmetry that the structure's symmetry forbids. Where it makes a site's atoms differ, the largest is given. An NQR line leaves out the hyperfine field of that order, which would split it.", "The remaining notes are on the crystal's structure and ground state.", "A partly filled 5f shell has several states in r²SCAN, and a calculation can end in one that is up to 0.1 eV per atom above the lowest, with another gap and another ranking of the magnetic orders.", "r²SCAN puts the filled 5f levels of plutonium too high and the empty ones too low, which can close a gap, and then makes its magnetic order unreliable.", "Without a U, r²SCAN+rVV10 can turn an insulating sulfide or selenide with moments into a metal, as r²SCAN did GaV₄S₈ in our tests, though most such metals had no gap in HSE06 either.", "r²SCAN+rVV10 can give a metal moments that are too large, or that the real one lacks, and can choose the wrong order."], "caution": "Some of these results are doubtful; see the notes after them.", "structure": {"cell": {"a": 7.076, "b": 12.367, "c": 8.013, "beta": 107.6}, "sites": [["Tl", "2a", 0, 0, 0], ["Tl", "4g", 0, 0.3293, 0], ["Mn", "2d", 0, 0.5, 0.5], ["Pu", "4h", 0, 0.1657, 0.5], ["Se", "4i", 0.2454, 0, 0.7081], ["Se", "8j", 0.2269, 0.3402, 0.6997]], "relaxed_in": "r²SCAN+rVV10", "starting_structure": "a calculated one from the Alexandria database"}, "values": {"sites": {"Tl1": {"Vzz_1e21_V_per_m2": -6.67, "asymmetry": 0.32}, "Tl2": {"Vzz_1e21_V_per_m2": -6.41, "asymmetry": 0.23}, "Mn": {"Vzz_1e21_V_per_m2": 0.62, "asymmetry": 0.53, "Vzz_axis": "at 75° to its shortest bond (to Se)", "isotope": "55Mn", "quadrupole_coupling_size_MHz": 4.98, "highest_NQR_line_MHz": 1.42}, "Pu": {"Vzz_1e21_V_per_m2": null}, "Se1": {"Vzz_1e21_V_per_m2": 5.92, "asymmetry": 0.88}, "Se2": {"Vzz_1e21_V_per_m2": 6.03, "asymmetry": 0.71}}}, "ground_state": {"method": "r²SCAN+rVV10", "program": "dft", "energy_above_hull_meV_per_atom": 19, "magnetic_order": "ferromagnetic", "kind_of_order_is_decided_in_this_method": false}, "notes_on_the_results": {"notes": ["In 10²¹ V/m², Vzz comes out as +23.5 (asymmetry 0.55) at Pu. That isn't given as a value, since the f shell may be partly filled, and this calculation can't be relied on for which of its orbitals are filled.", "By Löwdin's projections, Mn's d orbitals hold 5.32 electrons, and dxy + dx²−y² − (dxz + dyz)/2 − dz² is +0.02, with z along the axis of Vzz. These counts move charge from anions to cations, so they compare only between sites with like neighbours, and to about 0.03 electron. A positive imbalance makes Vzz more positive, but uneven p orbitals, which aren't counted, often outweigh it.", "Where the asymmetry is near 1, Vzz's sign and axis say little.", "The remaining notes are on the crystal's structure and ground state.", "The ground state's moments on plutonium are the spins alone, without the orbital moments that spin–orbit coupling brings. The real moments on plutonium, and their order, may be quite different, or they may vanish.", "The magnetic order is undecided, since the lowest states are too close to rank with confidence.", "Spin–orbit coupling takes the ground state's density of states at the Fermi level from 0.27 to 0.42 per eV per atom."]}, "run_times": {"this_property": ["r²SCAN+rVV10 single point with electric field gradients, 2 runs (12 atoms, spin-polarised): 3.9 min (294 k-points) and 5.0 min (648 k-points) on 16 vCPUs (Intel Xeon).", "r²SCAN+rVV10 single point (12 atoms, 294 k-points, spin-polarised): 72 s on 16 vCPUs (AMD EPYC).", "Together these used 2.7 vCPU-hours."]}}